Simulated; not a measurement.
{"series": "HI* + Br* → HBr* + I*, on the clean faces of conductors", "what_changes": "the face", "about": "These values are gathered from the members' own records, and the series may have further members that aren't given here. A pair of members is compared in the methods that have both. The methods disagree on it if two put it in opposite orders, each by more than any stated margin, and it's otherwise too close to tell if one is within that margin. Signs are counted likewise. A percentage is null where the mean size is within the margin. Agreement between methods doesn't show that they're right.", "quantities": [{"quantity": "the reaction's energy, in eV", "methods_and_checks": ["Plane-wave PAW DFT. rev-vdW-DF2 made the structures and vibrations, from starts that learned potentials proposed, and r²SCAN+rVV10, optB88-vdW and RPBE are single points on those structures. optB88-vdW is close kin to rev-vdW-DF2, so their agreement shows little, and RPBE has no dispersion, so it binds large fragments too weakly. A star marks what is adsorbed. Each fragment is alone in its cell on a clean face, where a film that grows is crowded and rough. Energies are electronic, with no zero-point energy unless they say so. Against 9 binding energies of H, O and small molecules on Ru, Rh and Ir, derived from measurements, the mean absolute error was 0.33 eV (29% of the mean size) in rev-vdW-DF2, 0.49 (43%) in r²SCAN+rVV10, 0.33 (29%) in optB88-vdW and 0.29 (25%) in RPBE. In rev-vdW-DF2, all of them were too strong. RPBE's error is mostly that of NH₃ and two alkanes, which it binds too weakly or not at all. In rev-vdW-DF2, 7 differences between them of over 0.2 eV (0.61 on average) were 25% off, and 100% had the right sign. So rev-vdW-DF2 missed our pass mark (0.2 eV and 25%, with differences under 50% off and 85% right in sign). Trends between faces are barely tested. No measured case had a halogen, a precursor or a large ligand, or was on Mo or a compound."], "members": [{"member": "Mo(110)", "rev-vdW-DF2": 0.11, "r²SCAN+rVV10": 0.12, "optB88-vdW": 0.12, "RPBE": 0.11}, {"member": "W(110)", "rev-vdW-DF2": 0.1, "r²SCAN+rVV10": 0.14, "optB88-vdW": 0.07, "RPBE": 0.0}], "agreement": {"margin": 0.05, "all methods but RPBE": {"on_each_member's_sign": {"agree": 2, "disagree": 0}, "on_each_pair's_order": {"agree": 0, "disagree": 0, "too_close_to_tell": 1}}, "all methods": {"on_each_member's_sign": {"agree": 1, "disagree": 0, "too_close_to_tell": 1}, "on_each_pair's_order": {"agree": 0, "disagree": 0, "too_close_to_tell": 1}}, "r²SCAN+rVV10 against rev-vdW-DF2": {"on_each_member's_sign": {"agree": 2, "disagree": 0}, "on_each_pair's_order": {"agree": 0, "disagree": 0, "too_close_to_tell": 1}, "mean_difference": 0.025, "mean_absolute_difference_as_percent_of_the_mean_size": 23.8, "mean_absolute_difference_in_changes_between_members_as_percent_of_their_mean_size": null}, "optB88-vdW against rev-vdW-DF2": {"on_each_member's_sign": {"agree": 2, "disagree": 0}, "on_each_pair's_order": {"agree": 0, "disagree": 0, "too_close_to_tell": 1}, "mean_difference": -0.01, "mean_absolute_difference_as_percent_of_the_mean_size": 19.0, "mean_absolute_difference_in_changes_between_members_as_percent_of_their_mean_size": null}, "RPBE against rev-vdW-DF2": {"on_each_member's_sign": {"agree": 1, "disagree": 0, "too_close_to_tell": 1}, "on_each_pair's_order": {"agree": 0, "disagree": 0, "too_close_to_tell": 1}, "mean_difference": -0.05, "mean_absolute_difference_as_percent_of_the_mean_size": 47.6, "mean_absolute_difference_in_changes_between_members_as_percent_of_their_mean_size": null}}}, {"quantity": "the barrier, as the rise from the reactants to the highest of them, the top and the products, in eV", "methods_and_checks": ["Plane-wave PAW DFT. rev-vdW-DF2 made the structures and vibrations, from starts that learned potentials proposed, and r²SCAN+rVV10, optB88-vdW and RPBE are single points on those structures. optB88-vdW is close kin to rev-vdW-DF2, so their agreement shows little, and RPBE has no dispersion, so it binds large fragments too weakly. A star marks what is adsorbed. Each fragment is alone in its cell on a clean face, where a film that grows is crowded and rough. Energies are electronic, with no zero-point energy unless they say so. Against 15 barriers of small molecules on Ru, Rh, Ir and NiAl, derived from measurements (three are those of functionals that match molecular beams, one of them RPBE), the mean absolute error was 0.41 eV (46% of the mean size) in rev-vdW-DF2, 0.50 (55%) in r²SCAN+rVV10, 0.35 (39%) in optB88-vdW and 0.16 (18%) in RPBE. On average rev-vdW-DF2 put the 7 from the gas 0.56 eV (77%) too low, the 5 splittings on the surface 0.29 eV (31%) too low and the 3 recombinations 0.28 eV (22%) too high. In rev-vdW-DF2, 29 differences between them of over 0.2 eV (0.87 on average) were 58% off, and 86% had the right sign. So rev-vdW-DF2 missed our pass mark (0.2 eV and 25%, with differences under 50% off and 85% right in sign). RPBE met it. Trends between faces are barely tested. No measured case had a halogen, a precursor or a large ligand, or was on Mo or a silicide."], "members": [{"member": "Mo(110)", "rev-vdW-DF2": 0.19, "r²SCAN+rVV10": 0.21, "optB88-vdW": 0.21, "RPBE": 0.24}, {"member": "W(110)", "rev-vdW-DF2": 0.2, "r²SCAN+rVV10": 0.23, "optB88-vdW": 0.2, "RPBE": 0.24}], "agreement": {"margin": 0.05, "all methods but RPBE": {"on_each_member's_sign": {"agree": 2, "disagree": 0}, "on_each_pair's_order": {"agree": 0, "disagree": 0, "too_close_to_tell": 1}}, "all methods": {"on_each_member's_sign": {"agree": 2, "disagree": 0}, "on_each_pair's_order": {"agree": 0, "disagree": 0, "too_close_to_tell": 1}}, "r²SCAN+rVV10 against rev-vdW-DF2": {"on_each_member's_sign": {"agree": 2, "disagree": 0}, "on_each_pair's_order": {"agree": 0, "disagree": 0, "too_close_to_tell": 1}, "mean_difference": 0.025, "mean_absolute_difference_as_percent_of_the_mean_size": 12.8, "mean_absolute_difference_in_changes_between_members_as_percent_of_their_mean_size": null}, "optB88-vdW against rev-vdW-DF2": {"on_each_member's_sign": {"agree": 2, "disagree": 0}, "on_each_pair's_order": {"agree": 0, "disagree": 0, "too_close_to_tell": 1}, "mean_difference": 0.01, "mean_absolute_difference_as_percent_of_the_mean_size": 5.1, "mean_absolute_difference_in_changes_between_members_as_percent_of_their_mean_size": null}, "RPBE against rev-vdW-DF2": {"on_each_member's_sign": {"agree": 2, "disagree": 0}, "on_each_pair's_order": {"agree": 0, "disagree": 0, "too_close_to_tell": 1}, "mean_difference": 0.045, "mean_absolute_difference_as_percent_of_the_mean_size": 23.1, "mean_absolute_difference_in_changes_between_members_as_percent_of_their_mean_size": null}}}]}